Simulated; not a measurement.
{"formula": "CuTaN2", "space_group": "R-3m", "property": "Seebeck coefficient against doping and temperature", "of": {"carriers": "holes"}, "method": {"name": "Boltzmann equation at a constant relaxation time, on r²SCAN's bands with spin–orbit coupling", "program": "The DFT code and BoltzTraP2 26.3.1", "known_error": "In our tests on 18 doped crystals with gaps under 1 eV in r²SCAN, it missed 76 measured coefficients by 24 μV/K in the median, and nine in ten by under 100."}, "notes": ["BoltzTraP2 interpolated the bands from 331 k-points that symmetry leaves distinct, and misses further points near the edges by about 1 meV.", "Each mass is that of one parabolic band with as many holes and the same conductivity or Seebeck coefficient. Those are of the holes alone, and count the undoped crystal's own among them.", "The values without an axis are for grains of all orientations side by side.", "While one sign of carrier conducts, the coefficient depends on how the relaxation time changes with energy, and not on its length. The second set of values has scattering in proportion to the density of states, which in doped crystals missed measurements by more, nearly always falling short, and sometimes had the wrong sign.", "Doping only moves the Fermi level in the static crystal's bands, which is crude at 10²¹ per cm³. Phonon drag and polarons are left out, and whether the crystal can be so doped or so heated isn't calculated."], "caution": "Some of these results are doubtful; see the notes after them.", "structure": {"cell": {"a": 3.139, "c": 17.389}, "sites": [["Cu", "3a", 0, 0, 0], ["Ta", "3b", 0, 0, 0.5], ["N", "6c", 0, 0, 0.1061]], "relaxed_in": "r²SCAN", "starting_structure": "a calculated one from the Materials Project"}, "values": {"net_doping_per_cm3": [1e+18, 1e+19, 1e+20, 1e+21], "seebeck_coefficient_microvolt_per_K": {"300 K": [366, 182, 84, 85], "600 K": [508, 330, 203, 142], "900 K": [38, 418, 307, 185]}, "seebeck_coefficient_with_scattering_by_density_of_states_microvolt_per_K": {"300 K": [307, 127, 17, -32], "600 K": [404, 214, 58, -33], "900 K": [299, 292, 125, 0]}, "seebeck_coefficient_by_axis_microvolt_per_K": {"a": {"300 K": [364, 180, 80, 80], "600 K": [499, 321, 191, 137], "900 K": [28, 406, 296, 182]}, "c": {"300 K": [374, 190, 94, 96], "600 K": [535, 360, 233, 152], "900 K": [64, 448, 332, 191]}}, "conductivity_over_relaxation_time_1e18_per_ohm_m_s": {"300 K": [0.074, 0.72, 6.0, 43], "600 K": [0.063, 0.61, 5.2, 36], "900 K": [0.2, 0.47, 4.0, 30]}, "conductivity_over_relaxation_time_by_axis_1e18_per_ohm_m_s": {"a": {"300 K": [0.088, 0.84, 6.8, 42], "600 K": [0.071, 0.68, 5.7, 36], "900 K": [0.21, 0.5, 4.2, 30]}, "c": {"300 K": [0.048, 0.47, 4.5, 45], "600 K": [0.046, 0.45, 4.3, 37], "900 K": [0.17, 0.4, 3.5, 30]}}, "undoped_seebeck_coefficient_microvolt_per_K": {"600 K": -63, "900 K": -97}, "undoped_seebeck_coefficient_with_scattering_by_density_of_states_microvolt_per_K": {"600 K": 478, "900 K": 258}, "undoped_seebeck_coefficient_by_axis_microvolt_per_K": {"a": {"600 K": -47, "900 K": -105}, "c": {"600 K": -108, "900 K": -74}}, "undoped_conductivity_over_relaxation_time_1e18_per_ohm_m_s": {"600 K": 0.01, "900 K": 0.2}, "undoped_conductivity_over_relaxation_time_by_axis_1e18_per_ohm_m_s": {"a": {"600 K": 0.011, "900 K": 0.21}, "c": {"600 K": 0.008, "900 K": 0.17}}, "undoped_carriers_of_each_sign_per_cm3": {"600 K": 8.3e+16, "900 K": 2e+18}, "fermi_level_below_the_valence_band_top_eV": {"300 K": [-0.04, 0.03, 0.17, 0.34], "600 K": [-0.16, -0.03, 0.12, 0.3], "900 K": [-0.26, -0.15, 0.03, 0.25]}, "conductivity_mass_in_electron_masses": {"300 K": [0.38, 0.39, 0.47, 0.65], "600 K": [0.46, 0.47, 0.54, 0.78], "900 K": [0.65, 0.65, 0.71, 0.93]}, "seebeck_mass_in_electron_masses": {"300 K": [0.37, 0.38, 0.63, 3.0], "600 K": [0.61, 0.65, 1.1, 2.8], "900 K": [1.3, 1.4, 1.7, 2.8]}, "highest_power_factor_over_relaxation_time_1e10_W_per_m_K2_s": {"300 K": 31, "600 K": 73, "900 K": 100}, "doping_at_that_power_factor_per_cm3": {"300 K": 1e+21, "600 K": 1e+21, "900 K": 1e+21}, "seebeck_coefficient_at_that_power_factor_microvolt_per_K": {"300 K": 85, "600 K": 142, "900 K": 185}, "with_a_coefficient_of_at_least_100_microvolt_per_K": {"highest_power_factor_over_relaxation_time_1e10_W_per_m_K2_s": {"300 K": 24}, "doping_at_that_power_factor_per_cm3": {"300 K": 5e+20}, "seebeck_coefficient_at_that_power_factor_microvolt_per_K": {"300 K": 100}}, "gap_of_these_bands_eV": 0.68}, "ground_state": {"method": "r²SCAN", "program": "dft", "energy_above_hull_meV_per_atom": 149, "magnetic_order": "none"}, "notes_on_the_results": {"notes": ["The undoped crystal's own electrons and holes change the coefficient by 10 μV/K or more up to 10¹⁸ per cm³ at 600 K and up to 10¹⁹ at 900 K, and the second set's often at heavier doping and lower temperature too. Those values hang on the gap, and on giving electrons and holes the same relaxation time. r²SCAN usually makes a gap too narrow. HSE06 gives these bands a gap of 1.45 eV.", "The bands have a gap of 0.68 eV, against a gap of 0.75 eV without spin–orbit coupling.", "Within 0.3 eV of their top, the valence bands have maxima at the zone-boundary point k = (0, 0, 1.5) (one valley), at the zone-boundary point k = (0, 0, 1.5) (one valley, 0.14 eV lower) and at the zone-boundary point k = (0.5, 0, 0.5) (3 valleys, 0.29 eV lower). Here k is in the reciprocal axes of the conventional cell. Valleys with a barrier of under 15 meV between them count as one.", "The undoped values hang on the gap, and the coefficient above all on the assumption that electrons and holes have the same relaxation time. At 600 and 900 K the two sets disagree even in its sign, so the bands alone don't settle it. At 600 K they hold only for a perfect crystal, since a real one's defects can outnumber so few carriers. At 300 K the gap is too wide for the sums to give them.", "The highest power factor is sought among the dopings of 10¹⁷ to 10²¹ per cm³ that give the coefficient the carriers' own sign, and leave the Fermi level within 0.5 eV of the gap. At 300, 600 and 900 K it is still rising at one of those limits. At 300 K its coefficient is under 100 μV/K in size, so the carriers' own conduction of heat would leave a poor thermoelectric.", "The remaining notes are on the crystal's structure and ground state.", "At its size, the gap in r²SCAN is typically 20 to 40% too narrow, by our tests, and can be under half the real one."]}, "run_times": {"this_property": ["r²SCAN+SOC single point with band energies, 3 runs (4 atoms, 400 k-points): from 15 s (bands at 98 k-points) to 18 s (bands at 132 k-points) on 4 vCPUs (AMD EPYC), summing to 49 s.", "BoltzTraP2, band interpolation and Boltzmann transport (4 atoms, 5 bands, 331 irreducible k-points): 10 s on 4 vCPUs (AMD EPYC).", "BoltzTraP2, band interpolation and search for valleys (4 atoms, 5 bands, 331 irreducible k-points): 7 s on 4 vCPUs (AMD EPYC).", "Together these used 4.4 vCPU-minutes."]}}